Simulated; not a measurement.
{"formula": "Sc3Mn2Ge3", "space_group": "P6_3/mcm", "property": "magnetic ground state among collinear orders", "method": {"name": "r²SCAN", "program": "dft", "known_error": "On metals of V to Ni other than oxides and halides in our tests, it told rightly whether a magnet has a net moment or is an antiferromagnet in 82 of 96, made strong magnets' net moments 14% too large on average, and gave moments to 13 of 22 that have no magnetic order. Its competing phases and elements may have used any of our builds. Put on one zero, their energies agreed within 0.13 meV per atom in nine of ten, but about one magnetic run in fifty ended in another state."}, "notes": ["The moments are spins alone, and a site's is that within a sphere whose radius is about 0.4 of its atom's shortest bond.", "Plain r²SCAN's moments in the antiferromagnetic metals that we tested were about right where the measured ones are large, but 1 to 2 μB too high where those are about 2 μB or less. Plain r²SCAN also gives moments, small or large, to many metals that have no magnetic order."], "caution": "Some of these results are doubtful; see the notes after them.", "structure": {"cell": {"a": 7.775, "c": 5.478}, "sites": [["Sc", "6g", 0.2463, 0, 0.25], ["Mn", "4d", "1/3", "2/3", 0], ["Ge", "6g", 0.5993, 0, 0.25]], "relaxed_in": "r²SCAN", "starting_structure": "a calculated one from the Alexandria database"}, "values": {"magnetic_order": "antiferromagnetic", "kind_of_order_is_decided_in_this_method": true, "net_moment_μB_per_formula_unit": 0.0, "site_moments_μB": {"Mn": [3.81, -3.81]}, "list_of_orders": [{"order": "the ground state's order (spins opposed in all of the Mn–Mn pairs at 2.74 Å and all at 4.48 Å)", "energy_meV_per_magnetic_atom": -35}, {"order": "spins opposed in half of the Mn–Mn pairs at 2.74 Å and all at 4.48 Å", "energy_meV_per_magnetic_atom": -0.4}, {"order": "parallel spins", "energy_meV_per_magnetic_atom": 0}, {"order": "spins opposed in half of the Mn–Mn pairs at 2.74 Å and 2/3 at 4.48 Å", "energy_meV_per_magnetic_atom": 4.2}]}, "ground_state": {"method": "r²SCAN", "program": "dft", "energy_above_hull_meV_per_atom": 109}, "notes_on_the_results": {"notes": ["By their coarse meshes of k-points, the list's energies can be several meV off.", "Another structure of this formula, one built by analogy in space group Cmcm, lies 84 meV per atom below the crystal.", "Spins are opposed in all of the Mn–Mn pairs at 2.74 Å.", "This is the lowest state found from 13 collinear starts. The list's distances and energies, per Mn, are from rougher runs with fewer k-points, on the structure relaxed from parallel spins. With the two compared states relaxed and with the full k-points, this state lies 40 meV per Mn below parallel spins. The list leaves out further states, from +14.7 up."]}}